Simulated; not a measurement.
{"formula": "NbNiB", "space_group": "C2/m", "property": "orbital make-up of the electronic states", "method": {"name": "r²SCAN, with Löwdin's projections of the states", "program": "our DFT code", "known_error": "In our tests on 61 crystals, our DFT code and VASP agreed within 0.05 eV on a centre and 1 point on a share nine times in ten, but another choice of orbitals often changes a share by 10 to 60% of itself, and typically moves a centre by 0.1 eV, or by 0.3 for an early metal's d and 0.7 for a metal's p."}, "notes": ["Our DFT code projects the states on free atoms' orbitals, made orthogonal by Löwdin's method, and our own script averages over energy, so counts and shares are approximate.", "A shell's centre is the mean energy of the middle 80% of its filled states, over all its element's atoms, and its marks are the means around their 10% and 90% points. Its count includes its share of the bonds, so a formally empty shell has one too.", "Energies are from the Fermi level, and states are counted down to −12 eV, or −17 for Nb 4d and B 2p. A shell may have gaps between its marks, so its centre is a mean and needn't be a level. Weight in a distant band can pull a mark far out, and the centre too.", "Densities of states are of both spins, and are converged to about 5%, except beside narrow peaks and in dips. Those at the Fermi level are averaged over about 0.1 eV, so beside a steep edge they take in its tail.", "The rest of the states lies in shells that aren't named, such as most elements' outer s, or in no orbital, as between the atoms. Most metals' empty p shells aren't projected on, so their neighbours' counts and shares take in part of that weight."], "caution": "The crystal's structure or ground state is in some doubt; see the notes after the results.", "structure": {"cell": {"a": 8.519, "b": 3.299, "c": 5.877, "beta": 127.02}, "sites": [["Nb", "4i", 0.0712, 0, 0.3208], ["Ni", "4i", 0.3137, 0, 0.9124], ["B", "4i", 0.3718, 0, 0.3422]], "relaxed_in": "r²SCAN", "starting_structure": "a calculated one from the Alexandria database"}, "values": {"filled_shells": {"Nb 4d": {"electrons_per_atom": 4.2, "centre_eV": -2.85, "lower_mark_eV": -6.6, "upper_mark_eV": -0.6}, "Ni 3d": {"electrons_per_atom": 8.7, "centre_eV": -2.37, "lower_mark_eV": -4.1, "upper_mark_eV": -0.8}, "B 2p": {"electrons_per_atom": 2.6, "centre_eV": -3.9, "lower_mark_eV": -7.1, "upper_mark_eV": -1.0}}, "states_at_the_fermi_level_per_eV_per_atom": 0.4, "mean_states_per_eV_per_atom_in_ranges_from_the_fermi_level": {"−1.5 to 0 eV": 0.85, "−0.3 to 0 eV": 0.52, "0 to 0.3 eV": 0.39, "0 to 1.5 eV": 0.4}, "shares_at_the_fermi_level_percent": {"Ni 3d": 43, "Nb 4d": 41, "B 2p": 11, "the rest": 5}, "states_at_the_fermi_level_per_eV_per_atom_of_its_element": {"Nb 4d": 0.49, "Ni 3d": 0.51, "B 2p": 0.13}}, "ground_state": {"method": "r²SCAN", "program": "our DFT code", "energy_above_hull_meV_per_atom": 26, "magnetic_order": "none"}, "notes_on_the_results": {"notes": ["Within 1.5 eV of the Fermi level the density of states, per eV and atom and averaged over about 0.1 eV, is highest (1.13) at the lower end of that range. Within 1.5 eV of the Fermi level it is lowest (0.35) at +0.80 eV.", "The remaining notes are on the crystal's structure and ground state.", "The crystal lies 26 meV per atom above another structure of this formula, one from our own calculations in space group Pnma."]}, "run_times": {"this_property": ["Our DFT code, r²SCAN single point with density of states (6 atoms, 12×12×12 k-mesh, 23×23×23 k-mesh for the density of states): 21 s on 16 vCPUs (AMD EPYC)."]}}